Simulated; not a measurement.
{"formula": "KGd2CuS4", "space_group": "Cmcm", "property": "dielectric response", "method": {"name": "r²SCAN finite displacements for the vibrations and the Born charges, by forces and Berry phases, and PBEsol perturbation theory for the electronic permittivity, at 0 K, in its magnetic order", "program": "dft", "known_error": "In our tests on magnetic insulators, nearly all with a U, PBEsol's electronic permittivity on its own structures was typically 17% above the measured one (17 crystals, whose mean errors ran from 5 to 40%), and in CrN, where it stood in as it does here, both permittivities were about 35% above those of one measured film."}, "notes": ["The indices and the reflectance, at normal incidence, hold well below the gap and above the vibrations, and the polarisability is by Clausius and Mossotti's relation. A single permittivity is a mean over directions, and the single index and the reflectance follow from the mean electronic permittivity. The principal indices are listed lowest first, and the birefringence is their spread.", "Tensors have x along a and y in the plane of a and b, and a Born tensor is that of the atom at its site's listed position, with a row for each direction of the field. An element's sites are numbered in the structure's order.", "The listed frequencies are harmonic, at Γ and transverse, with each degenerate set given once. Stability away from Γ wasn't calculated.", "The remaining notes are on the crystal's structure and ground state.", "The gap in r²SCAN is typically 20 to 30% too narrow, by our tests.", "r²SCAN can choose the wrong magnetic order, or give one to a crystal that really has none."], "caution": "Some of these results are doubtful; see the notes after them.", "structure": {"cell": {"a": 3.986, "b": 13.591, "c": 13.768}, "sites": [["K", "4c", 0, 0.1078, 0.25], ["Gd", "8f", 0, 0.3655, 0.0623], ["Cu", "4c", 0, 0.8366, 0.25], ["S", "4a", 0, 0, 0], ["S", "4c", 0, 0.4293, 0.25], ["S", "8f", 0, 0.263, 0.6127]], "relaxed_in": "r²SCAN", "starting_structure": "a calculated one from the Materials Project"}, "values": {"static_permittivity": 15.1, "electronic_permittivity": 7.01, "ionic_permittivity": 8.11, "refractive_index": 2.65, "principal_refractive_indices": [2.468, 2.677, 2.788], "birefringence": 0.32, "reflectance_below_the_gap": 0.204, "electronic_polarisability_Å3_per_formula_unit": 29.7, "static_permittivity_tensor": [[15.8, 0, 0], [0, 12.2, 0], [0, 0, 17.5]], "electronic_permittivity_tensor": [[7.17, 0, 0], [0, 6.09, 0], [0, 0, 7.77]], "born_charges_e": [{"site": "K", "mean": 1.25, "tensor": [[1.09, 0, 0], [0, 1.49, 0], [0, 0, 1.16]]}, {"site": "Gd", "mean": 3.99, "tensor": [[4.25, 0, 0], [0, 3.44, -0.04], [0, 0.31, 4.27]]}, {"site": "Cu", "mean": 0.34, "tensor": [[0.51, 0, 0], [0, 0.38, 0], [0, 0, 0.12]]}, {"site": "S1", "mean": -2.8, "tensor": [[-3.57, 0, 0], [0, -3.14, 0.99], [0, 0.87, -1.7]]}, {"site": "S2", "mean": -2.15, "tensor": [[-1.62, 0, 0], [0, -1.38, 0], [0, 0, -3.45]]}, {"site": "S3", "mean": -2.3, "tensor": [[-2.45, 0, 0], [0, -2.12, 0.38], [0, 0.5, -2.33]]}], "infrared_active_frequencies_cm-1": [36, 81, 87, 91, 100, 114, 125, 128, 132, 140, 188, 213, 219, 220, 241, 241, 252, 253, 268, 322, 326], "permittivity_that_each_adds": [0.45, 0.13, 0.16, 0.79, 0.0, 0.0, 0.06, 0.37, 0.35, 0.12, 2.66, 0.61, 1.31, 0.05, 0.01, 0.82, 0.06, 0.11, 0.02, 0.0, 0.01], "other_optical_frequencies_cm-1": [48, 63, 80, 80, 84, 85, 98, 111, 114, 121, 126, 132, 152, 188, 215, 218, 220, 237, 238, 243, 253, 293, 307, 308], "highest_polar_longitudinal_frequency_cm-1": 328}, "ground_state": {"method": "r²SCAN", "program": "dft", "energy_above_hull_meV_per_atom": 0, "magnetic_order": "antiferromagnetic"}, "notes_on_the_results": {"notes": ["Perturbation theory here doesn't take r²SCAN with spin, so the electronic permittivity is PBEsol's, on the same structure. HSE06 gave no electronic permittivity. The response to a field didn't converge with the k-points of our usual mesh, and no finer one was run. So PBEsol stood in for HSE06. In our tests PBEsol+U's value was 8 to 34% above HSE06's in seven magnets, and 81% in one with a narrow gap, so it doesn't compare well with another crystal's in HSE06.", "Of the 8.11 that the ions add to the mean permittivity, 2.66 comes from the vibration at 188 cm⁻¹ (kinetic energy 80% S and 16% Gd), 1.31 from that at 219 cm⁻¹ (76% S, 11% Cu and 11% Gd) and 0.82 from that at 241 cm⁻¹ (84% S). The lowest vibration that adds 0.1 or more is at 36 cm⁻¹ (66% Gd and 24% S), and adds 0.45. The polar vibrations' mean frequency, weighted by what each adds and taken over inverse squares, is 110 cm⁻¹.", "The lowest optical vibration's kinetic energy is 66% Gd and 24% S, and the highest one's 94% S.", "With so narrow a gap the electronic permittivity can be far off.", "The structure's symmetry forbids piezoelectricity.", "For comparison, the crystal was relaxed again and calculated wholly in PBEsol. Its volume there is 3.7% smaller. Its gap on the k-mesh is then 0.97 eV. That gives a mean electronic permittivity of 7.15 and a static one of 15.2, with the lowest vibration at 36 cm⁻¹. That relaxation, and any run in PBEsol with phonons or Berry phases, count in this record's times, but not in its values.", "A separate calculation in HSE06, on the structure that is given, and free to go on to a finer k-mesh, gave a mean electronic permittivity of 5.44."]}, "run_times": {"this_property": ["r²SCAN finite-difference Γ-point phonons with their ground state (16 atoms, 80 k-points, spin-polarised): 9.7 min on 16 vCPUs (AMD EPYC).", "r²SCAN single point with Berry-phase polarisation, 20 runs (16 atoms, 300 k-points, spin-polarised): 49 s to 2.1 min each on 16 vCPUs (AMD EPYC), summing to 27 min.", "HSE06 single point (16 atoms, 24 k-points, spin-polarised): 61 s on 16 vCPUs (AMD EPYC).", "HSE06 DFPT permittivity and Born charges with their ground state (16 atoms, 24 k-points, spin-polarised): 36 min on 32 vCPUs (AMD EPYC).", "PBEsol single point, 2 runs (16 atoms, spin-polarised): 23 s (24 k-points) and 26 s (96 k-points) on 4 vCPUs (AMD EPYC).", "PBEsol single point, 2 runs (16 atoms, spin-polarised): 16 s (160 k-points) and 22 s (180 k-points) on 16 vCPUs (AMD EPYC).", "PBEsol single point with band energies, 5 runs (16 atoms, spin-polarised): from 21 s (96 k-points, bands at 19 k-points) to 39 s (96 k-points, bands at 82 k-points) on 16 vCPUs (AMD EPYC), summing to 2.4 min.", "PBEsol DFPT permittivity and Born charges with their ground state (16 atoms, 80 k-points, further k-points of its own for the field's response, spin-polarised): 2.4 min on 16 vCPUs (AMD EPYC).", "PBEsol relaxation (16 atoms, 24 k-points, spin-polarised, 6 steps): 35 s on 4 vCPUs (AMD EPYC).", "PBEsol relaxation (16 atoms, 80 k-points, spin-polarised, 2 steps): 15 s on 16 vCPUs (AMD EPYC).", "PBEsol DFPT Γ-point phonons, permittivity and Born charges with their ground state (16 atoms, 80 k-points, further k-points of its own for the field's response, spin-polarised): 4.1 min on 16 vCPUs (AMD EPYC).", "Together these used 32 vCPU-hours."]}}